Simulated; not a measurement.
{"material": "amorphous SiO₂/largely crystalline HfO₂ with an oxide layer of 75% Ra and 25% Ta", "family": "dipole layers between amorphous silica and largely crystalline hafnia", "design": {"dopant": "Ra", "codopant": "Ta", "share": 25}, "added_cations_1e14_per_cm2": {"Ra": 5.44, "Ta": 1.81}, "method": "Learned potentials made this structure. NEP89 quenched the two films, and PET-MAD relaxed them, and then, with every mass set to 25 u, melted the middle of the stack at 5000 K, held it at 3200 K for 4.5 ps, cooled it to 1400 K in 9 ps and then to 100 K, and relaxed it. r²SCAN at 500 eV (PAW, Γ point, dipole correction) then relaxed it for up to 12 steps, towards 0.12 eV/Å. Atoms tagged 0 stayed where the potentials put them, and those tagged 2 moved as one body. The undoped stacks' and crystalline oxides' values were calculated beforehand in the DFT code, with the same PAW files. A threshold shift is the vacuum step of a blank, which is the same stack with a layer of HfO₂, less this stack's.", "check_against_measurements": "This method missed its check: for six elements, differences between mean shifts were 0.32 V off, where 0.25 was allowed and predicting no change gives 0.44. That supports a large change's direction, and not its size. The other quantities are unchecked. No measured shift was compared for Ra.", "limits": "There is no silicon channel, gate metal or fixed charge, and the layer was put at the interface by hand. The potentials have no explicit long-range electrostatics. PET-MAD's energies favour large dipoles more than r²SCAN's do, so it probably exaggerates differences between layers. The slab's free faces can set its gap. The melt's height is fixed by an assumed volume for each oxide, which the added thickness mostly repeats.", "note": "This is one small glass. Its step scatters from glass to glass by 0.6 to 1.2 V, depending on the layer, so only the mean of many is a prediction. A state's shares are as the DFT code divides it among the atoms, and another division would give other shares.", "zero_of_the_shifts": "The blank only adds HfO₂ to HfO₂, which should shift nothing, yet its vacuum step lies 0.26 ± 0.05 V from that of the stack with no layer, for an unknown cause. So the zero of these shifts is unsure by about that much, and those from the blank were mostly more negative than the measured ones.", "threshold_shift_of_all_cells_V": {"mean": -0.951, "standard_error": 0.089, "cells": 128, "mean_from_the_stack_with_no_layer": -0.686}, "r2SCAN": {"vacuum_step_hafnia_less_silica_eV": -1.631, "slab_gap_eV": 3.742, "highest_filled_state_shares": {"Si": 0.02, "O": 0.95, "Hf": 0.0, "Ra": 0.02, "Ta": 0.0}, "lowest_empty_state_shares": {"Si": 0.0, "O": 0.39, "Hf": 0.6, "Ra": 0.0, "Ta": 0.0}, "threshold_shift_V": 0.157, "largest_force_left_eV_per_angstrom": 0.066, "dopants": {"Ra": {"effective_coordination_number": 6.44, "oxygen_bond_angstrom": 2.826, "share_of_its_oxygens_on_Si": 0.31, "share_of_its_oxygens_on_Hf": 0.58}, "Ta": {"effective_coordination_number": 4.4, "oxygen_bond_angstrom": 1.9, "share_of_its_oxygens_on_Si": 0.2, "share_of_its_oxygens_on_Hf": 0.4}}, "Si_O_Si_bridges": 45, "oxygens_on_one_Si": 6, "O_O_bonds": 0}, "structure_from_the_learned_potentials": {"cell_angstrom": [10.5, 10.5, 30.0], "elements": "Si Si O O O O O Si O O Si O O O Si O O O Si O O Si Si O O O O Si O O O O Si O Si O Si O Si O O O O O Si O Si Si Si O O Si Si O O O O O O Si O O O O O Si O Si Si O Si O O O O Hf O Hf Hf Hf O O O O O O Hf Hf Hf O O O Hf Hf Hf O O O O O Hf O O O O Hf Hf O O Hf O Hf O O O Hf Hf O O O Hf Hf O O Hf O Hf Hf O Hf O Hf O O O O O O O O O O O O O O Ra Ra O O Ra O O Ta O Ra O Ta O O Ra O Ra", "tags": "0001110101000000110010010001101100011110110111111000000001011011000101102221221221121121121221121121222211112222121212121211112221221111111122221111111111111111111", "positions_angstrom": [[7.484, 8.54, 6.195], [7.099, 0.85, 6.183], [1.597, 6.34, 5.852], [5.776, 0.752, 12.829], [2.546, 4.822, 12.249], [7.91, 5.897, 16.745], [4.735, 9.194, 8.861], [10.111, 0.143, 12.264], [6.748, 2.186, 5.317], [10.485, 1.459, 11.418], [2.865, 2.581, 6.32], [6.34, 3.605, 7.427], [8.898, 7.745, 6.241], [1.711, 3.65, 5.883], [1.023, 4.974, 6.494], [5.766, 0.5, 7.083], [2.155, 7.448, 12.298], [6.604, 4.646, 9.753], [5.43, 6.338, 5.958], [4.28, 2.982, 5.68], [4.164, 2.794, 11.895], [6.027, 9.98, 8.333], [9.657, 0.68, 8.013], [9.568, 3.764, 11.112], [5.428, 6.012, 7.573], [2.886, 7.628, 7.809], [1.308, 4.886, 8.096], [3.806, 4.31, 11.4], [0.288, 7.895, 10.461], [9.919, 5.189, 6.302], [6.835, 10.371, 9.722], [9.019, 4.73, 13.872], [6.574, 5.019, 8.21], [10.076, 2.051, 8.808], [5.82, 3.424, 5.886], [1.444, 3.146, 10.059], [9.325, 4.926, 12.249], [6.836, 10.304, 15.216], [1.532, 8.477, 11.235], [6.456, 7.503, 5.529], [5.122, 5.228, 11.756], [0.139, 5.857, 12.303], [7.07, 8.876, 7.743], [0.981, 9.727, 12.092], [6.601, 4.676, 11.357], [7.872, 5.589, 11.841], [1.667, 6.001, 12.891], [5.458, 2.355, 12.815], [7.549, 9.32, 10.787], [3.097, 2.569, 7.919], [2.08, 8.963, 5.723], [1.762, 10.338, 6.554], [2.645, 7.499, 6.205], [8.332, 1.097, 7.203], [2.472, 10.2, 7.997], [7.482, 9.965, 5.383], [10.321, 6.966, 8.253], [2.703, 8.876, 10.253], [4.007, 6.961, 5.515], [9.726, 8.181, 9.299], [8.756, 10.063, 11.606], [2.395, 1.121, 5.799], [9.696, 9.79, 8.91], [3.53, 4.444, 9.786], [0.201, 0.15, 6.883], [9.241, 6.435, 7.132], [7.943, 5.784, 7.823], [10.457, 2.614, 10.322], [3.154, 8.936, 8.731], [6.529, 8.82, 11.931], [2.346, 3.779, 8.876], [5.884, 4.93, 5.231], [5.556, 4.171, 22.753], [5.559, 7.672, 22.746], [8.084, 0.678, 22.947], [0.238, 7.839, 20.596], [8.081, 7.676, 22.944], [4.3, 0.671, 24.33], [5.659, 0.485, 20.593], [9.55, 4.174, 24.342], [2.83, 7.668, 22.937], [6.834, 0.657, 19.052], [2.314, 2.213, 17.362], [0.309, 0.684, 22.749], [7.396, 2.383, 17.085], [1.129, 5.861, 21.052], [4.301, 4.169, 24.336], [7.789, 2.499, 18.948], [2.79, 9.573, 19.241], [5.59, 2.423, 24.71], [6.548, 7.467, 18.764], [0.306, 4.171, 22.759], [9.55, 7.674, 24.331], [8.235, 6.446, 14.858], [10.459, 3.961, 20.676], [3.15, 2.417, 24.765], [1.479, 9.511, 21.117], [9.461, 6.938, 19.305], [0.342, 9.426, 24.693], [9.54, 9.459, 20.242], [1.718, 9.422, 23.226], [0.308, 7.67, 22.748], [2.834, 0.674, 22.94], [3.151, 9.419, 24.751], [4.437, 9.167, 20.299], [10.438, 0.649, 20.643], [5.535, 4.373, 20.644], [6.494, 4.28, 18.911], [8.4, 5.929, 24.764], [9.553, 0.675, 24.334], [5.561, 0.681, 22.751], [1.714, 2.421, 23.239], [4.35, 9.175, 14.35], [5.589, 9.422, 24.698], [2.96, 5.82, 17.605], [6.966, 5.924, 23.235], [2.562, 2.422, 19.363], [8.081, 4.175, 22.956], [9.584, 1.405, 18.581], [3.151, 5.924, 24.762], [5.79, 7.706, 20.613], [6.968, 9.426, 23.234], [1.417, 2.417, 21.074], [3.962, 1.022, 19.597], [7.867, 5.866, 18.75], [6.398, 2.477, 20.937], [4.299, 7.669, 24.325], [1.714, 5.919, 23.238], [8.403, 9.425, 24.762], [2.636, 5.74, 19.485], [0.34, 5.926, 24.71], [6.966, 2.425, 23.241], [10.375, 2.726, 16.126], [6.759, 7.692, 14.472], [4.351, 6.23, 20.453], [3.401, 9.411, 17.431], [6.913, 5.919, 21.032], [1.372, 0.63, 19.115], [6.824, 9.389, 21.158], [3.78, 3.89, 19.852], [8.402, 2.424, 24.769], [5.59, 5.923, 24.702], [0.342, 2.421, 24.713], [2.83, 4.17, 22.953], [0.261, 10.302, 16.596], [1.835, 7.713, 19.303], [0.645, 5.246, 16.478], [4.739, 7.346, 16.532], [1.269, 4.102, 19.123], [1.831, 6.126, 14.462], [8.407, 9.379, 17.592], [5.436, 2.815, 14.344], [8.254, 8.042, 10.0], [0.505, 1.462, 17.272], [9.047, 4.257, 19.252], [8.282, 2.151, 14.586], [6.724, 3.189, 12.051], [6.032, 9.475, 13.725], [9.295, 2.308, 20.916], [10.006, 0.33, 13.828], [1.477, 9.042, 14.709], [9.731, 7.483, 15.28], [4.956, 1.439, 16.424]]}, "structure_after_r2SCAN": {"cell_angstrom": [10.5, 10.5, 30.0], "elements": "Si Si O O O O O Si O O Si O O O Si O O O Si O O Si Si O O O O Si O O O O Si O Si O Si O Si O O O O O Si O Si Si Si O O Si Si O O O O O O Si O O O O O Si O Si Si O Si O O O O Hf O Hf Hf Hf O O O O O O Hf Hf Hf O O O Hf Hf Hf O O O O O Hf O O O O Hf Hf O O Hf O Hf O O O Hf Hf O O O Hf Hf O O Hf O Hf Hf O Hf O Hf O O O O O O O O O O O O O O Ra Ra O O Ra O O Ta O Ra O Ta O O Ra O Ra", "tags": "0001110101000000110010010001101100011110110111111000000001011011000101102221221221121121121221121121222211112222121212121211112221221111111122221111111111111111111", "positions_angstrom": [[7.484, 8.54, 6.195], [7.099, 0.85, 6.183], [1.597, 6.34, 5.852], [5.627, 0.646, 12.729], [2.515, 4.724, 12.239], [7.514, 5.627, 16.487], [4.735, 9.194, 8.861], [10.14, 0.114, 12.229], [6.748, 2.186, 5.317], [10.598, 1.348, 11.306], [2.865, 2.581, 6.32], [6.34, 3.605, 7.427], [8.898, 7.745, 6.241], [1.711, 3.65, 5.883], [1.023, 4.974, 6.494], [5.766, 0.5, 7.083], [2.11, 7.332, 12.282], [6.604, 4.652, 9.756], [5.43, 6.338, 5.958], [4.28, 2.982, 5.68], [4.088, 2.702, 11.671], [6.027, 9.98, 8.333], [9.657, 0.68, 8.013], [9.524, 3.651, 11.112], [5.428, 6.012, 7.573], [2.886, 7.628, 7.809], [1.308, 4.886, 8.096], [3.76, 4.262, 11.343], [0.27, 7.848, 10.467], [9.919, 5.189, 6.302], [6.856, 10.381, 9.698], [8.956, 4.491, 13.863], [6.574, 5.019, 8.21], [10.076, 2.051, 8.808], [5.82, 3.424, 5.886], [1.442, 3.164, 10.05], [9.289, 4.77, 12.284], [6.601, 10.072, 15.096], [1.525, 8.409, 11.248], [6.456, 7.503, 5.529], [5.077, 5.159, 11.763], [0.093, 5.716, 12.336], [7.07, 8.876, 7.743], [0.968, 9.632, 12.126], [6.546, 4.585, 11.362], [7.819, 5.475, 11.922], [1.629, 5.897, 12.891], [5.287, 2.238, 12.702], [7.556, 9.308, 10.76], [3.097, 2.569, 7.919], [2.08, 8.963, 5.723], [1.762, 10.338, 6.554], [2.645, 7.499, 6.205], [8.332, 1.097, 7.203], [2.472, 10.2, 7.997], [7.482, 9.965, 5.383], [10.321, 6.966, 8.253], [2.684, 8.824, 10.246], [4.007, 6.961, 5.515], [9.73, 8.174, 9.301], [8.765, 10.04, 11.575], [2.395, 1.121, 5.799], [9.709, 9.784, 8.904], [3.51, 4.502, 9.74], [0.201, 0.15, 6.883], [9.241, 6.435, 7.132], [7.943, 5.784, 7.823], [10.48, 2.57, 10.315], [3.154, 8.936, 8.731], [6.5, 8.752, 11.832], [2.339, 3.785, 8.866], [5.884, 4.93, 5.231], [4.996, 3.849, 22.605], [4.998, 7.35, 22.598], [7.524, 0.356, 22.799], [-0.276, 7.512, 20.417], [7.521, 7.354, 22.796], [3.74, 0.349, 24.182], [5.15, 0.154, 20.416], [8.989, 3.852, 24.194], [2.27, 7.346, 22.789], [6.311, 0.349, 18.889], [1.867, 1.85, 17.214], [-0.251, 0.362, 22.601], [6.944, 2.106, 16.976], [0.597, 5.534, 20.921], [3.741, 3.848, 24.188], [7.306, 2.182, 18.814], [2.311, 9.229, 19.012], [5.029, 2.102, 24.562], [6.062, 7.081, 18.587], [-0.255, 3.85, 22.611], [8.99, 7.353, 24.183], [7.924, 6.233, 14.633], [9.969, 3.638, 20.503], [2.59, 2.095, 24.617], [0.952, 9.186, 20.981], [8.976, 6.626, 19.079], [-0.219, 9.104, 24.545], [9.029, 9.131, 20.105], [1.158, 9.1, 23.078], [-0.253, 7.348, 22.6], [2.274, 0.353, 22.792], [2.591, 9.098, 24.603], [3.958, 8.821, 20.062], [9.934, 0.32, 20.481], [5.055, 4.062, 20.489], [6.024, 3.975, 18.776], [7.84, 5.608, 24.616], [8.993, 0.354, 24.185], [5.0, 0.36, 22.603], [1.154, 2.1, 23.091], [4.096, 9.066, 14.186], [5.029, 9.101, 24.55], [2.589, 5.49, 17.526], [6.406, 5.602, 23.087], [2.091, 2.094, 19.207], [7.521, 3.853, 22.808], [9.102, 1.083, 18.521], [2.591, 5.602, 24.613], [5.302, 7.364, 20.415], [6.408, 9.104, 23.086], [0.921, 2.087, 20.923], [3.474, 0.679, 19.408], [7.4, 5.539, 18.473], [5.889, 2.148, 20.824], [3.738, 7.347, 24.177], [1.153, 5.597, 23.09], [7.842, 9.103, 24.614], [2.172, 5.412, 19.357], [-0.22, 5.604, 24.562], [6.405, 2.104, 23.093], [9.86, 2.525, 16.163], [6.425, 7.467, 14.273], [3.864, 5.897, 20.354], [2.854, 9.028, 17.207], [6.404, 5.605, 20.939], [0.893, 0.295, 18.971], [6.288, 9.059, 21.024], [3.285, 3.556, 19.761], [7.842, 2.102, 24.621], [5.029, 5.601, 24.554], [-0.219, 2.099, 24.564], [2.27, 3.849, 22.805], [-0.332, 10.084, 16.428], [1.323, 7.387, 19.156], [0.236, 4.971, 16.342], [4.2, 6.78, 15.956], [0.792, 3.779, 18.954], [1.809, 6.011, 14.468], [7.888, 9.062, 17.434], [5.107, 2.724, 14.208], [8.248, 8.025, 9.964], [0.004, 1.18, 17.185], [8.562, 3.944, 19.098], [7.957, 1.922, 14.484], [6.618, 3.081, 12.012], [5.805, 9.304, 13.607], [8.808, 2.0, 20.82], [10.002, 0.398, 13.762], [1.189, 8.86, 14.763], [9.368, 7.279, 15.126], [4.534, 1.106, 16.253]]}, "run_times": ["melt and quench of 2 cells with the learned potential PET-MAD, 64 runs (163 atoms): 2,093 to 5,482 s each on 4 vCPUs (AMD EPYC, Intel Xeon).", "r²SCAN relaxation, 128 runs (163 atoms): 359 to 2,235 s each on 16 vCPUs (AMD EPYC, Intel Xeon).", "HSE06 single point, 4 runs (163 atoms): 521 to 1,198 s each on 16 vCPUs (AMD EPYC, Intel Xeon)."]}